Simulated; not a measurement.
{"fragment": "CH3C(C)CHC", "formula": "C5H4", "face": "Ru(0001)", "about": "Part of a network of reactions for the thermal atomic layer deposition of Ru on itself. The slab was cut from the crystal at rev-vdW-DF2's lattice (a = 2.711, c = 4.276 Å), and is 6.4 Å thick, with its lowest 50% of atoms held. In rev-vdW-DF2's tests of this slab with Cl, CO and an adatom, a finer k-mesh than the energies' moved an energy of adsorption by up to 0.01 eV (0.5%), a wider cell (where the site was the same) by 0.01 eV (0.6%), and more held layers by 0.07 eV (3.3%), where the percentages are of those energies' mean size.", "method": "Plane-wave PAW DFT. rev-vdW-DF2 made the structures and vibrations, from starts that learned potentials proposed, and r²SCAN+rVV10, optB88-vdW and RPBE are single points on those structures. optB88-vdW is close kin to rev-vdW-DF2, so their agreement shows little, and RPBE has no dispersion, so it binds large fragments too weakly. A star marks what is adsorbed. Each fragment is alone in its cell on a clean face, where a film that grows is crowded and rough. Energies are electronic, with no zero-point energy unless they say so. The slab is Ru64, with its lowest 32 atoms held, in a cell of 1.02 nm² by 25 Å, with a dipole correction. Its k-mesh is 2×2 shifted for structures and 3×3 shifted for energies, which are extrapolated from a Gaussian smearing of 0.2 eV. Each energy had a search for lower electronic states. rev-vdW-DF2's also tested for a magnet, and the other methods have spin only where it found one. Free molecules and solids were relaxed in rev-vdW-DF2 too, in cells and meshes of their own, and each method has one cutoff for them and the slab. Atoms count as bonded within 1.22 times the sum of their covalent radii plus 0.1 Å, and hollows of different stacking aren't told apart. Wavenumbers are with the slab held still, so by the reduced mass the stretch of a bond to one of its atoms is too low, by up to about half where that atom is much the lighter.", "search": "The learned potential PET-MAD relaxed 64 starts, which were made by docking it at random sites. It then tried 32 changes to the lowest. Another learned potential relaxed 96 more starts. DFT relaxed 2 of the proposed structures.", "known_errors": ["Against 9 binding energies of H, O and small molecules on Ru, Rh and Ir, derived from measurements, the mean absolute error was 0.33 eV (29% of the mean size) in rev-vdW-DF2, 0.49 (43%) in r²SCAN+rVV10, 0.33 (29%) in optB88-vdW and 0.29 (25%) in RPBE. In rev-vdW-DF2, all of them were too strong. RPBE's error is mostly that of NH₃ and two alkanes, which it binds too weakly or not at all. In rev-vdW-DF2, 7 differences between them of over 0.2 eV (0.61 on average) were 25% off, and 100% had the right sign. So rev-vdW-DF2 missed our pass mark (0.2 eV and 25%, with differences under 50% off and 85% right in sign). Trends between faces are barely tested. No measured case had a halogen, a precursor or a large ligand, or was on Mo or a compound.", "A random 75 early fragments were searched again, about three times as hard and from another seed. In rev-vdW-DF2 that found a state over 0.1 eV lower (3% of a mean formation energy) in 6 of them, by at most 0.8 eV. The larger ones among them had had about 50 to 65 starts on PET-MAD, where later ones have 112."], "first_starts_that_became_something_else_on_PET-MAD": {"CH3CCHCC*": 1, "CH3C(CH)CC*": 1}, "formation_energy_eV": {"reaction": "5 CH4(g) → CH3C(C)CHC* + 8 H2(g)", "rev-vdW-DF2": 3.77, "r²SCAN+rVV10": 4.27, "optB88-vdW": 3.92, "RPBE": 5.48, "range": "1.71 eV, 39% of their mean size (0.50 eV without RPBE)", "signs": "agree"}, "in_rev-vdW-DF2": {"bonded": "C to 3 Ru (×2); C to 1 Ru (×2)", "bonds_to_the_slab_Å": {"C1–Ru(s)": [2.01, 2.02, 2.08], "C2–Ru(s)": [2.33], "C4–Ru(s)": [2.36], "C5–Ru(s)": [2.02, 2.02, 2.08]}, "own_bonds_Å": {"C1–C2": 1.42, "C2–H3": 1.1, "C2–C4": 1.48, "C4–C5": 1.43, "C4–C6": 1.5, "C6–H7": 1.1, "C6–H8": 1.1, "C6–H9": 1.1}, "bader_charge_e": -0.96, "bader_charges_e": {"C1": -0.49, "C2": -0.08, "H3": 0.06, "C4": -0.04, "C5": -0.5, "C6": 0.04, "H7": 0.02, "H8": 0.02, "H9": 0.02}, "work_function_eV": {"clean": 5.3, "with_it": 4.79}, "d_band_centre_of_the_bonded_atoms_when_clean_eV": -1.46, "largest_move_of_a_slab_atom_Å": 0.12, "wavenumbers_cm-1": "112 154 189 247 298 351 380 458 497 515 567 641 771 874 961 994 1118 1184 1239 1340 1351 1421 1428 2925 2988 3028 3041", "poses_and_their_eV_above_it_on_the_structures_mesh": [["C to 3 Ru (×2); C to 1 Ru (×2)", 0.0], ["C to 3 Ru (×2); C to 1 Ru (×2)", 0.2]], "structure_Å": "C1 0.00 0.00 1.31; C2 -0.59 0.96 2.19; H3 -0.03 1.50 2.96; C4 -2.06 0.95 2.22; C5 -2.63 0.00 1.32; C6 -2.80 1.63 3.35; H7 -2.60 1.10 4.29; H8 -2.48 2.67 3.46; H9 -3.89 1.61 3.17; Ru(s) 0.02 1.66 0.05; Ru(s) 1.42 -0.76 0.11; Ru(s) -1.32 -0.84 0.04; Ru(s) -2.66 1.65 0.05; Ru(s) -4.06 -0.77 0.12"}, "run_times": ["a search for a fragment's poses with the learned potential PET-MAD (73 atoms): 247 s on 16 vCPUs (AMD EPYC).", "relaxations with a learned potential, and not DFT (73 atoms): 16 s on one shared H100.", "rev-vdW-DF2 relaxation of a slab, 3 runs (64 to 73 atoms): 29 to 179 s each on 16 vCPUs (AMD EPYC).", "rev-vdW-DF2 single point on a slab, with a search for lower electronic states, 3 runs (64 to 73 atoms): 18 to 319 s each on 16 vCPUs (AMD EPYC).", "r²SCAN+rVV10 single point on a slab, with a search for lower electronic states, 2 runs (64 to 73 atoms): 115 to 129 s each on 16 vCPUs (AMD EPYC).", "optB88-vdW single point on a slab, with a search for lower electronic states, 2 runs (64 to 73 atoms): 35 to 69 s each on 16 vCPUs (AMD EPYC).", "RPBE single point on a slab, with a search for lower electronic states, 2 runs (64 to 73 atoms): 31 to 49 s each on 16 vCPUs (AMD EPYC).", "rev-vdW-DF2 force constants of an adsorbate by finite differences in the DFT code, 2 runs (73 atoms): 296 to 382 s each on 16 vCPUs (AMD EPYC)."]}